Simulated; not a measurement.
{"formula": "BaCuCo2F8", "space_group": "P-1", "property": "magnetic ground state among collinear orders", "method": {"name": "r²SCAN+U (U = 2.3 eV on Co)", "program": "dft", "known_error": "On oxides and halides with a U in our tests, it told rightly whether a magnet has a net moment or is an antiferromagnet in 158 of 184, missed measured ordered moments by 0.3 μB on average, and gave an order to 10 of 11 that really have none. Its competing phases and elements may have used any of our builds. Put on one zero, their energies agreed within 0.13 meV per atom in nine of ten, but about one magnetic run in fifty ended in another state."}, "notes": ["The moments are spins alone, and a site's is that within a sphere whose radius is about 0.4 of its atom's shortest bond.", "A label such as F3 counts that element's sites, in the structure's order."], "caution": "Some of these results are doubtful; see the notes after them.", "values": {"magnetic_order": "antiferromagnetic", "kind_of_order_is_decided_in_this_method": true, "net_moment_μB_per_formula_unit": 0.0, "site_moments_μB": {"Cu": [0.77, -0.77], "Co": [2.57, -2.57], "F3": [0.07, -0.07], "F4": [0.03, -0.03]}, "list_of_orders": [{"order": "the ground state's order (spins opposed in all of the Co–Cu pairs at 3.47 Å, none at 3.75 Å, none at 4.05 Å, all of the Cu–Cu pairs at 4.54 Å and all of the Co–Co pairs at 4.71 Å)", "energy_meV_per_magnetic_atom": -6.1}, {"order": "spins opposed in all of the Co–Cu pairs at 3.47 Å, none at 3.75 Å, none at 4.05 Å, all of the Cu–Cu pairs at 4.54 Å and none of the Co–Co pairs at 4.71 Å", "energy_meV_per_magnetic_atom": -5.8}, {"order": "spins opposed in all of the Co–Cu pairs at 3.47 Å, all at 3.75 Å, all at 4.05 Å, none of the Cu–Cu pairs at 4.54 Å and all of the Co–Co pairs at 4.71 Å", "energy_meV_per_magnetic_atom": -5.4}, {"order": "Co opposed to Cu (spins opposed in all of the Co–Cu pairs at 3.47 Å, all at 3.75 Å, all at 4.05 Å, none of the Cu–Cu pairs at 4.54 Å and none of the Co–Co pairs at 4.71 Å)", "energy_meV_per_magnetic_atom": -5.1}, {"order": "parallel spins", "energy_meV_per_magnetic_atom": 0}]}, "structure": {"cell": {"a": 4.56, "b": 5.133, "c": 7.534, "alpha": 94.64, "beta": 91.17, "gamma": 96.55}, "sites": [["Ba", "1a", 0, 0, 0], ["Cu", "1b", 0, 0, 0.5], ["Co", "2i", 0.4742, 0.5317, 0.6934], ["F", "2i", 0.1356, 0.2273, 0.3235], ["F", "2i", 0.1517, 0.2426, 0.7102], ["F", "2i", 0.3568, 0.717, 0.4836], ["F", "2i", 0.4392, 0.7282, 0.9227]], "relaxed_in": "r²SCAN+U (U = 2.3 eV on Co)", "starting_structure": "a calculated one from the Alexandria database"}, "ground_state": {"method": "r²SCAN+U", "program": "dft", "energy_above_hull_meV_per_atom": 109}, "notes_on_the_results": {"notes": ["By their coarse meshes of k-points, the list's energies can be several meV off.", "Spins are parallel out to 2.92 Å, and opposed in all of the Co–Cu pairs at 3.48 Å and in all at 3.61 Å.", "This is the lowest state found from 25 collinear starts. The list's distances and energies, per Cu or Co atom, are from rougher runs with fewer k-points, on the structure relaxed from parallel spins. With the two compared states relaxed and with the full k-points, this state lies 7.0 meV per Cu or Co atom below parallel spins. The list leaves out further states, from −3.4 up.", "The electrons with a U may settle in several states, and this is the lowest that a search found in this cell.", "The crystal has moments on Cu, which has no U, and in our tests on such compounds the gap in r²SCAN+U was typically a third of HSE06's."]}}